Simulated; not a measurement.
{"formula": "V2Zn3", "space_group": "I4/mmm", "property": "electric field gradients and quadrupole couplings", "method": {"name": "r²SCAN", "program": "dft", "known_error": "In our tests on 74 crystals, none a known magnet or with a U, 83 quadrupole couplings lay typically 10% from the measured ones, but small ones can be far off, and in four salts with nearly degenerate d orbitals Fe's Mössbauer splittings were mostly 1.6 to 3 times too large."}, "notes": ["The gradients are for atoms at rest. Vzz is the tensor's principal value of largest size. A coupling is the size of eQVzz/h, for the isotope's tabulated quadrupole moment Q (Stone, IAEA, INDC(NDS)-0833, 2021). A site's number counts its element's sites in the structure's order.", "The gradients are those of the magnetic state, whose order, uneven filling of the orbitals or slight distortion can give a site a gradient or an asymmetry that the structure's symmetry forbids. Where it makes a site's atoms differ, the largest is given. An NQR line leaves out the hyperfine field of that order, which would split it.", "The remaining notes are on the crystal's structure and ground state.", "r²SCAN can give a metal moments that are too large, or that the real one lacks, and can choose the wrong order.", "r²SCAN's large moments on V made several metals' volumes over 5% too large in our tests."], "caution": "Some of these results are doubtful; see the notes after them.", "structure": {"cell": {"a": 2.62, "c": 20.166}, "sites": [["V", "4e", 0, 0, 0.3991], ["Zn", "2a", 0, 0, 0], ["Zn", "4e", 0, 0, 0.2005]], "relaxed_in": "r²SCAN", "starting_structure": "a calculated one from the Alexandria database"}, "values": {"sites": {"V": {"Vzz_1e21_V_per_m2": -0.76, "asymmetry": 0.15, "Vzz_axis": "along c", "isotope": "51V", "quadrupole_coupling_size_MHz": 0.95, "highest_NQR_line_MHz": 0.203}, "Zn1": {"Vzz_1e21_V_per_m2": -6.1, "asymmetry": 0.02, "isotope": "67Zn", "quadrupole_coupling_size_MHz": 18.0, "highest_NQR_line_MHz": 5.4}, "Zn2": {"Vzz_1e21_V_per_m2": -2.62, "asymmetry": 0.09, "isotope": "67Zn", "quadrupole_coupling_size_MHz": 7.73, "highest_NQR_line_MHz": 2.31}}}, "ground_state": {"method": "r²SCAN", "program": "dft", "energy_above_hull_meV_per_atom": 0, "magnetic_order": "antiferromagnetic"}, "notes_on_the_results": {"notes": ["By Löwdin's projections, V's d orbitals hold 4.20 electrons, and dxy + dx²−y² − (dxz + dyz)/2 − dz² is −0.09, with z along the axis of Vzz. These counts move charge from anions to cations, so they compare only between sites with like neighbours, and to about 0.03 electron. A positive imbalance makes Vzz more positive, but uneven p orbitals, which aren't counted, often outweigh it.", "At Zn1 and Zn2, a coarser mesh of k-points may change the gradient by up to a quarter, or by 0.04 × 10²¹ V/m² where it is small.", "The remaining notes are on the crystal's structure and ground state.", "In its magnetic order, a distortion strains the crystal by up to 0.5%, which is averaged out in the structure that is given."]}, "run_times": {"this_property": ["r²SCAN single point with electric field gradients, 2 runs (10 atoms, spin-polarised): 79 s (1,440 k-points) and 2.1 min (2,880 k-points) on 16 vCPUs (AMD EPYC).", "r²SCAN single point (10 atoms, 630 k-points, spin-polarised): 45 s on 16 vCPUs (AMD EPYC).", "Together these used 67 vCPU-minutes."]}}